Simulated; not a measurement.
{"formula": "La2Rh3InAs4", "space_group": "P-4m2", "property": "optical response and colour of a metal", "method": {"name": "r²SCAN", "program": "dft", "known_error": "In our tests on 21 metals, its reflectance near 633 nm missed the measured one by 4 percentage points in the median, but by 19 to 28 in copper, TiN and AuAl₂, and in an earlier test by 38 in VN."}, "notes": ["The spectrum is that of independent particles, without local fields or spin–orbit coupling. The free electrons' damping isn't calculated, but taken as 0.1 eV. The transitions between bands are smeared by 0.1 eV, and their lifetimes, which would smooth peaks and dips, are left out.", "A reflectance is a flat surface's at normal incidence, and the colour is that of its mirror reflection in daylight. They and ε are means over polarisations. The film is free-standing and has that mean ε, and the sunlight is AM1.5G. The sphere is far smaller than the wavelength, and a value for a range is a mean over photon energy.", "r²SCAN misplaces the f levels of La, so the transitions from or to them are unreliable.", "The lowest plasmon is taken as the first energy at which ε₁ rises through zero with an ε₂ under 2, or under 5 if that zero is sharp. The strongest peak of energy loss can lie far higher. Over 8 eV ε₁ often grazes zero, so the plasmon can be many eV wide, and another zero could have counted. Its energy hasn't been tested against measurement."], "values": {"unscreened_plasma_energy_of_free_electrons_eV": 3.43, "least_unscreened_plasma_energy_over_polarisations_eV": 2.37, "polarisation_of_plasmon_and_onset": "across c", "lowest_plasmon_eV": 15.88, "interband_onset_eV": null, "reflectance_percent": {"450 nm": 44, "550 nm": 46, "633 nm": 46, "650 nm": 47}, "permittivity_at_633_nm": {"ε1": 3.3, "ε2": 16}, "interband_ε2": {"0.5 eV": 49, "0.75 eV": 30, "1 eV": 24, "1.25 eV": 20, "1.5 eV": 17, "2 eV": 16, "3 eV": 14, "5 eV": 8.8}, "colour_CIELAB": {"L*": 73, "a*": 0, "b*": 2, "C*": 2}, "sunlight_absorbed_by_an_opaque_piece_percent": 48, "daylight_through_a_10_nm_film_percent": 28, "width_of_hyperbolic_range_eV": 0.0, "absorption_of_a_small_sphere_in_water_um2_per_um3": {"400 to 700 nm": 15, "700 to 1350 nm": 6.7}, "mean_interband_ε2_from_800_to_2500_nm": 26}, "structure": {"cell": {"a": 4.376, "c": 10.379}, "sites": [["La", "2g", 0, 0.5, 0.2688], ["Rh", "1a", 0, 0, 0], ["Rh", "2g", 0, 0.5, 0.61], ["In", "1b", 0.5, 0.5, 0], ["As", "1c", 0.5, 0.5, 0.5], ["As", "1d", 0, 0, 0.5], ["As", "2g", 0, 0.5, 0.8456]], "relaxed_in": "r²SCAN", "starting_structure": "a calculated one from the Alexandria database"}, "ground_state": {"method": "r²SCAN", "program": "dft", "energy_above_hull_meV_per_atom": 135, "magnetic_order": "none"}, "notes_on_the_results": {"notes": ["The free electrons' plasma energy is 3.43 eV (3.8 across c and 2.4 along c). The plasmon is given for light polarised across c, where the crystal conducts best. That polarisation's ε₁ first rises through zero at 1.55 eV, but with an ε₂ of 15 that is too damped to count as a plasmon. The lowest zero that is sharp, or has little loss, is the plasmon at 15.88 eV.", "For light polarised across c, the ε₂ of the transitions between bands is already over 1 at 0.3 eV, the lowest energy that is looked at, so no onset is given. A clear window, in which it stays under 1 just above the plasmon, is looked for only where the plasmon lies under 5 eV.", "At 633 nm, depending on the polarisation, it reflects 43% across c and 52% along c, a contrast of 9 points.", "The absorption of a small sphere of it in water has no strong, clear peak between 0.5 and 5 eV, but rises to 52 μm² per μm³ by 5 eV. The sphere's plasmon needs ε₁ near −3.5 and a small ε₂.", "From 0.57 eV to 1.55 eV, ε₁ is negative for one polarisation and positive for another, and that is the widest of several such stretches. But to count as hyperbolic it has to be larger in size than ε₂ in both, and no such range is 0.05 eV wide. Within that stretch it comes nearest at 0.86 eV, where ε is −14 + 30i across c and 9.6 + 20i along c."]}, "run_times": {"this_property": ["r²SCAN single point with independent-particle optics (10 atoms, 294 k-points, 147-point k-mesh for the optics, 171 bands, k·p interpolation between the k-points): 2.2 min on 4 vCPUs (Intel Xeon)."]}}